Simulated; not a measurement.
{"formula": "PuTe2", "space_group": "P4/nmm", "property": "magnetic ground state among collinear orders", "method": {"name": "r²SCAN+rVV10", "program": "dft", "known_error": "On compounds of Ce, Yb and the actinides in our tests, it told rightly whether a magnet has a net moment or is an antiferromagnet in 29 of 41, and gave moments to 30 of 43 that have no magnetic order."}, "notes": ["The moments are spins alone, and a site's is that within a sphere whose radius is about 0.4 of its atom's shortest bond.", "A label such as Te1 counts that element's sites, in the structure's order.", "The values with spin–orbit coupling rest on a further run, with no atom moved and the spins started along c. All the others leave it out.", "The polarisation is averaged over about 0.1 eV.", "A partly filled 5f shell has several states in r²SCAN, and a calculation can end in one that is up to 0.1 eV per atom above the lowest, with another gap and another ranking of the magnetic orders. In our tests, r²SCAN's volumes for metals with moments on plutonium ran from 6% too small to 10% too large.", "The moments on plutonium are the spins alone, without the orbital moment, which opposes the spin and is usually as large or larger. The real moments on plutonium, and their order, may be quite different, and in many such metals they vanish. With five 5f electrons plutonium's real moment is about 1 μB at most, and with six it is zero, so a larger spin here doesn't mean a larger real moment.", "DFT can miss strong correlation in the 5f bands of plutonium, so the real states at the Fermi level may be quite different.", "r²SCAN+rVV10 can give a metal moments that are too large, or that the real one lacks, and can choose the wrong order."], "caution": "Some of these results are doubtful; see the notes after them.", "values": {"magnetic_order": "ferromagnetic", "kind_of_order_is_decided_in_this_method": true, "net_moment_μB_per_formula_unit": 5.14, "magnetisation_T": 0.67, "site_moments_μB": {"Pu": 5.08, "Te1": -0.05, "Te2": -0.13}, "spin_polarisation_at_fermi_level_percent": 86, "with_spin_orbit": {"sizes_of_spin_moments_μB": {"Pu": 4.9}, "net_spin_moment_μB_per_formula_unit": 4.96}, "without_it_on_the_same_k_points": {"sizes_of_spin_moments_μB": {"Pu": 5.07}, "net_spin_moment_μB_per_formula_unit": 5.08}, "list_of_orders": [{"order": "parallel spins", "energy_meV_per_magnetic_atom": 0}, {"order": "spins opposed in 1/4 of the Pu–Pu pairs at 4.44 Å, 1/4 at 5.10 Å, 1/4 at 5.92 Å and half at 6.28 Å", "energy_meV_per_magnetic_atom": 9.6}, {"order": "spins opposed in none of the Pu–Pu pairs at 4.44 Å, none at 5.10 Å, all at 5.92 Å and none at 6.28 Å", "energy_meV_per_magnetic_atom": 10.8}, {"order": "spins opposed in none of the Pu–Pu pairs at 4.44 Å, all at 5.10 Å, none at 5.92 Å and none at 6.28 Å", "energy_meV_per_magnetic_atom": 15.2}, {"order": "spins opposed in half of the Pu–Pu pairs at 4.44 Å, half at 5.10 Å, half at 5.92 Å and all at 6.28 Å", "energy_meV_per_magnetic_atom": 23}]}, "structure": {"origin_choice": 2, "cell": {"a": 4.446, "c": 9.024}, "sites": [["Pu", "2c", 0.25, 0.25, 0.277], ["Te", "2a", 0.75, 0.25, 0], ["Te", "2c", 0.25, 0.25, 0.6363]], "relaxed_in": "r²SCAN+rVV10", "starting_structure": "a calculated one from the Materials Project"}, "ground_state": {"method": "r²SCAN+rVV10", "program": "dft", "energy_above_hull_meV_per_atom": 0}, "notes_on_the_results": {"notes": ["By their coarse meshes of k-points, the list's energies can be several meV off.", "An estimate puts this formula's other structure higher. It rests on a stored DFT result in the DFT code's r²SCAN, shifted by a fit to the scale of the DFT code's r²SCAN+rVV10. Only the shift depends on a structure that a learned potential relaxed.", "The pairs that Te bridges at over 140° are Pu–Te–Pu at 6.29 Å (152°).", "This is the lowest state found from 11 collinear starts. The list's distances and energies, per Pu, are from rougher runs with fewer k-points, on the structure relaxed from parallel spins. With the two compared states relaxed and with the full k-points, the best other state lies 9.2 meV per Pu higher. The list leaves out further states, from +16.1 up."]}}